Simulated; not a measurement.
{"formula": "NbW4Cr", "space_group": "P4/mmm", "property": "Bader charges", "method": {"name": "r²SCAN, with Bader's analysis of the density", "program": "our DFT code", "known_error": "In our tests on over 100 crystals, our DFT code's and VASP's mean charges of an element differed by 0.01 e in the median, and by about 0.3 e at most, in perchlorates, where our DFT code's match a calculation with all the electrons."}, "notes": ["Sites are numbered by element in the order of the structure's list, and are given only where an element's atoms differ by 0.05 e or more.", "A Bader charge is not an oxidation state: in a salt it's usually smaller, and in an alloy it also counts how the atoms share the space.", "Our own script averages the atoms' charges, and gives any maximum of the density on a bond between two like atoms of a non-metal or metalloid to those atoms.", "Electrons between the atoms, as in an electride, count as an atom's unless the density has a maximum there.", "The values leave out spin–orbit coupling.", "The remaining notes are on the crystal's structure and ground state.", "r²SCAN puts the magnetic metals Cr, Fe and Co too low in energy beside many of their compounds, so one that has been made can seem unstable, most of all where that element is among its competing phases."], "values": {"mean_charges_e": {"Nb": 0.72, "W": -0.25, "Cr": 0.29}, "charges_of_unlike_sites_e": {"W1": -0.14, "W2": -0.37}, "mean_basin_volumes_Å3": {"Nb": 13.7, "W": 17.0, "Cr": 11.3}}, "structure": {"cell": {"a": 3.138, "c": 9.447}, "sites": [["Nb", "1a", 0, 0, 0], ["W", "2g", 0, 0, 0.3429], ["W", "2h", 0.5, 0.5, 0.1761], ["Cr", "1d", 0.5, 0.5, 0.5]], "relaxed_in": "r²SCAN", "starting_structure": "a calculated one from the Alexandria database"}, "ground_state": {"method": "r²SCAN", "program": "our DFT code", "energy_above_hull_meV_per_atom": 106, "magnetic_order": "none"}, "run_times": {"this_property": ["Our DFT code, r²SCAN single point with Bader charges (6 atoms, 968 k-points): 31 s on 4 vCPUs (Intel Xeon)."]}}